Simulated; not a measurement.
{"formula": "MgCd3Se4", "space_group": "P-43m", "property": "vacancy", "of": {"defect": "Mg vacancy", "charge": 0}, "method": {"name": "r²SCAN+rVV10 supercell, relaxed in a fixed cell", "program": "dft", "known_error": "In 25 pure metals the vacancy's energy was 0.3 eV from the measured one on average and up to 1.1 eV off, and five vacancies other than O's in compounds with a gap were 0.2 to 1.1 eV too low; no alloy or metallic compound was checked, and of magnetic compounds only two oxides, whose O vacancies were 0.3 and 0.9 eV too high."}, "notes": ["It is in a supercell of 64 atoms that repeats every 12.1 Å.", "In the compound the chemical potential of Mg is at most its element's, and wherever it is lower, the vacancy costs less by as much.", "Only the neutral defect was calculated, though in a crystal with a gap a charged one may cost less.", "The remaining notes are on the crystal's structure and ground state.", "The gap in r²SCAN+rVV10 is typically 20 to 30% too narrow, by our tests."], "caution": "Some of these results are doubtful; see the notes after them.", "structure": {"cell": {"a": 6.057}, "sites": [["Mg", "1a", 0, 0, 0], ["Cd", "3c", 0, 0.5, 0.5], ["Se", "4e", 0.2446, 0.2446, 0.2446]], "relaxed_in": "r²SCAN+rVV10", "starting_structure": "a calculated one from the Open Quantum Materials Database"}, "values": {"formation_energy_with_its_atom_put_in_its_element_eV": 5.29, "element_as": "hcp Mg (space group P6_3/mmc)", "change_of_net_moment_muB": 0.0}, "ground_state": {"method": "r²SCAN+rVV10", "program": "dft", "energy_above_hull_meV_per_atom": 8, "magnetic_order": "none"}, "notes_on_the_results": {"notes": ["With no atom moved, it would take 5.60 eV in a run without spin, and perhaps far less with spin.", "Relaxing moves the nearest atoms: 4 Se by 0.16 to 0.64 Å inwards. The only distance that shortens by 0.4 Å or more, to under 3.6 Å, is Se–Se, from 4.19 to 2.42 Å.", "The crystal's gap in r²SCAN+rVV10 is 1.55 eV, and the vacancy leaves no level deep in it, and no free electrons or holes.", "A learned potential (PET-OMat) gave DFT its first guess, and found no other low minimum by pushing the atoms around this vacancy. A further starting structure for DFT had a new bond between two of the vacancy's anions. That gave the lowest form. Also relaxed: the same site from its first guess, 0.13 eV higher (its largest move is Se's 0.21 Å)."]}, "run_times": {"this_property": ["The learned potential PET-OMat, relaxations of a supercell with a vacancy (63 atoms, 1 defect position): 28 s on 16 vCPUs (AMD EPYC).", "r²SCAN+rVV10 relaxation in a fixed cell, 4 runs (4 k-points): from 16 s (63 atoms, 4 steps) to 39 s (63 atoms, 6 steps) on 16 vCPUs (AMD EPYC), summing to 2.1 min.", "r²SCAN+rVV10 single point, 9 runs (63 atoms): from 23 s (4 k-points, spin-polarised) to 80 s (3×3×3 k-mesh) on 16 vCPUs (AMD EPYC), summing to 6.5 min.", "r²SCAN+rVV10 single point, 2 runs: 13 s (8 atoms, 6×6×6 k-mesh) and 37 s (63 atoms, 4 k-points) on 4 vCPUs (AMD EPYC).", "r²SCAN+rVV10 single point (8 atoms, 32 k-points): 6 s on 4 vCPUs (Intel Xeon 6975P-C).", "Together these used 2.5 vCPU-hours.", "Its runs, timed or not, include those on the perfect crystal, but not any shared ones behind its element's energy."]}}